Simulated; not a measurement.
{"formula": "Sr2CaP2", "space_group": "Ibam", "property": "point defect", "of": {"defect": "interstitial H"}, "method": {"name": "DD-RSH-CAM supercell at one k-point, with the atoms held where r²SCAN+rVV10 left them after a search in PBEsol, and corrected for its size", "program": "VASP 6.6.1, with our DFT code for the band gap and the permittivities, and pydefect 0.10.1 for the correction", "known_error": "Hydrogen's levels were 0.13 eV from measured ones on average in eight semiconductors."}, "notes": ["Charges from +1 to −1 were calculated, in a supercell of 50 atoms whose images lie 11.9 Å apart. There, at one mean-value k-point, away from Γ, VASP relaxed nine defect structures with PBEsol, and then, with r²SCAN+rVV10, the best at each charge that the defect held. A relaxation stops, often at its first step in the second functional, once it is predicted to gain under 4 meV more in the first or 8 meV in the second, and that gain is counted. One that runs out of steps may have up to 50 meV left. The size correction (after Kumagai and Oba) uses a static permittivity of 11 to 43 by axis.", "VASP then ran DD-RSH-CAM on four of the defect's structures and on the perfect cell, with the atoms held. Those are the states that were stable in r²SCAN or might become so, and the hybrid hasn't tested any other charge. The valence-band top is the perfect cell's highest level, moved by r²SCAN's step from its k-point to the true top, and the gap of 2.2 eV is DD-RSH-CAM's by our DFT code. DD-RSH-CAM's share of exact exchange falls from 100% at short range to 15% at long range, which is the inverse of the crystal's electronic permittivity, and is half way between at 0.4 Å.", "Only its likeliest places were calculated, so a lower one may have been missed. Only the nearest neighbours are listed, so longer bonds may be left out.", "The remaining notes are on the crystal's structure and ground state.", "The gap in r²SCAN+rVV10 is typically 20 to 30% too narrow, by our tests."], "structure": {"cell": {"a": 7.665, "b": 11.888, "c": 6.544}, "sites": [["Sr", "8j", 0.1401, 0.3535, 0], ["Ca", "4a", 0, 0, 0.25], ["P", "8j", 0.2471, 0.1105, 0]], "relaxed_in": "r²SCAN+rVV10", "starting_structure": "a calculated one from the Alexandria database"}, "values": {"host_band_gap_eV": 2.24, "stable_charges": [1, -1], "transition_levels": [{"charges": "+1/-1", "above_valence_band_eV": 1.11, "below_conduction_band_eV": 1.13}]}, "ground_state": {"method": "r²SCAN+rVV10", "program": "our DFT code", "energy_above_hull_meV_per_atom": 49, "magnetic_order": "none"}, "notes_on_the_results": {"notes": ["As the Fermi level rises through the gap, the defect's charge goes from +1 to −1. (+1/−1) lies 1.11 eV above the valence-band top and 1.13 eV below the conduction-band bottom. It takes more than one electron at once (negative U), and there the charge 0 lies 0.58 eV higher.", "Counting from the valence-band top, the study from r²SCAN+rVV10's energies, in HSE06's gap of 2.0 eV, has (+1/−1) at 0.86 eV. That puts (+1/−1) 1.10 eV below HSE06's conduction-band bottom.", "At a charge of +1, it has 1 P at 1.46 Å. At a charge of −1, it has 2 Ca at 2.24 Å and 2 Sr at 2.29 to 2.60 Å."]}, "run_times": {"this_property": ["Our DFT code, r²SCAN DFPT permittivity and Born charges with their ground state (10 atoms, 48 k-points, further k-points of its own for the field's response): 29 s on 16 vCPUs (Intel Xeon).", "Our DFT code, RPA@r²SCAN dielectric matrix at one q-point with its ground state (10 atoms, 3 k-points, 1,244 empty bands, 150 eV screening cutoff): 57 s on 16 vCPUs (Intel Xeon).", "Our DFT code, DD-RSH-CAM single point (10 atoms, 32 k-points): 50 s on 16 vCPUs (Intel Xeon).", "Our DFT code, DD-RSH-CAM's screened stand-in single point with band energies (10 atoms, 32 k-points, bands at 1 k-point): 59 s on 16 vCPUs (AMD EPYC).", "Our DFT code, r²SCAN single point, 2 runs (10 atoms): 6 s (32 k-points) and 10 s (144 k-points) on 4 vCPUs (AMD EPYC).", "Our DFT code, r²SCAN single point with band energies, 3 runs (10 atoms): from 7 s (32 k-points, bands at 4 k-points) to 14 s (32 k-points, bands at 63 k-points) on 4 vCPUs, summing to 33 s.", "Our DFT code, HSE06 single point with band energies (10 atoms, 32 k-points, bands at 1 k-point): 48 s on 16 vCPUs (Intel Xeon).", "Our DFT code, r²SCAN DFPT Γ-point phonons, permittivity and Born charges with their ground state (10 atoms, 48 k-points, further k-points of its own for the field's response): 56 s on 16 vCPUs (AMD EPYC).", "Our DFT code, r²SCAN DFPT Γ-point phonons with their ground state (10 atoms, 240 k-points): 97 s on 16 vCPUs (Intel Xeon).", "pydefect, finite-size charge corrections, 17 runs: 2 to 3 s each on 4 vCPUs, summing to 39 s.", "Its runs, timed or not, include those on the perfect crystal, and the semilocal search for the defect's structures."]}}